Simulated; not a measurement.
{"formula": "Li2MoF6", "space_group": "P4_2/mnm", "property": "Bader charges", "method": {"name": "r²SCAN+U (U = 2.7 eV on Mo), with Bader's analysis of the density", "program": "our DFT code", "known_error": "In our tests on over 100 crystals, our DFT code's and VASP's mean charges of an element differed by 0.01 e in the median, and by about 0.3 e at most, in perchlorates, where our DFT code's match a calculation with all the electrons."}, "notes": ["A Bader charge is not an oxidation state: in a salt it's usually smaller, and in an alloy it also counts how the atoms share the space.", "Our own script averages the atoms' charges, and gives any maximum of the density on a bond between two like atoms of a non-metal or metalloid to those atoms.", "The remaining notes are on the crystal's structure and ground state.", "The gap in r²SCAN+U may be too narrow, but a U on Mo or W can also open a gap in a crystal that is really a metal.", "r²SCAN+U can choose the wrong magnetic order, or give one to a crystal that really has none."], "caution": "The crystal's structure or ground state is in some doubt; see the notes after the results.", "structure": {"cell": {"a": 4.644, "c": 9.221}, "sites": [["Li", "4e", 0, 0, 0.3356], ["Mo", "2a", 0, 0, 0], ["F", "4f", 0.2971, 0.2971, 0], ["F", "8j", 0.3051, 0.3051, 0.3367]], "relaxed_in": "r²SCAN+U (U = 2.7 eV on Mo)", "starting_structure": "a measured one from the Crystallography Open Database"}, "values": {"mean_charges_e": {"Li": 0.92, "Mo": 2.64, "F": -0.75}, "mean_basin_volumes_Å3": {"Li": 3.0, "Mo": 10.5, "F": 13.8}}, "ground_state": {"method": "r²SCAN+U", "program": "our DFT code", "energy_above_hull_meV_per_atom": 0, "magnetic_order": "ferromagnetic", "kind_of_order_is_decided_in_this_method": false}, "notes_on_the_results": {"notes": ["The remaining notes are on the crystal's structure and ground state.", "The magnetic order is undecided, since the lowest states are too close to rank with confidence.", "The gap depends on the order: in r²SCAN+U and on the same k-points, another state, with opposed spins and no net moment, has a gap that is 0.08 eV wider."]}, "run_times": {"this_property": ["Our DFT code, r²SCAN+U single point with Bader charges (18 atoms, 192 k-points, spin-polarised): 42 s on 4 vCPUs (AMD EPYC)."]}}